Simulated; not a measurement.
{"formula": "Ba2Pd17", "space_group": "R-3m", "property": "electric field gradients and quadrupole couplings", "method": {"name": "r²SCAN", "program": "our DFT code", "known_error": "In our tests on 74 crystals, 83 quadrupole couplings of various elements lay typically 10% from the measured ones, and within 25% four times in five, though small ones can be far off."}, "notes": ["The gradients are for atoms at rest. Vzz is the tensor's principal value of largest size. A coupling is the size of eQVzz/h, for the isotope's tabulated quadrupole moment Q (Stone, IAEA, INDC(NDS)-0833, 2021). A site's number counts its element's sites in the structure's order.", "At Pd1, Pd2, Pd3 and Pd4, a coarser mesh of k-points may change the gradient by up to a quarter, or by 0.04 × 10²¹ V/m² where it is small."], "caution": "Some of these results are doubtful; see the notes after them.", "values": {"sites": {"Ba": {"Vzz_1e21_V_per_m2": 2.82, "asymmetry": 0.0, "Vzz_axis": "along c (towards a neighbouring Pd)", "isotope": "137Ba", "quadrupole_coupling_size_MHz": 16.1, "highest_NQR_line_MHz": 8.06}, "Pd1": {"Vzz_1e21_V_per_m2": -1.39, "asymmetry": 0.0, "isotope": "105Pd", "quadrupole_coupling_size_MHz": 22.1, "highest_NQR_line_MHz": 6.64}, "Pd2": {"Vzz_1e21_V_per_m2": -1.52, "asymmetry": 0.56, "isotope": "105Pd", "quadrupole_coupling_size_MHz": 24.2, "highest_NQR_line_MHz": 6.9}, "Pd3": {"Vzz_1e21_V_per_m2": 2.33, "asymmetry": 0.29, "isotope": "105Pd", "quadrupole_coupling_size_MHz": 37.1, "highest_NQR_line_MHz": 11.0}, "Pd4": {"Vzz_1e21_V_per_m2": 2.96, "asymmetry": 0.03, "isotope": "105Pd", "quadrupole_coupling_size_MHz": 47.3, "highest_NQR_line_MHz": 14.2}}}, "structure": {"cell": {"a": 9.274, "c": 13.51}, "sites": [["Ba", "6c", 0, 0, 0.3403], ["Pd", "6c", 0, 0, 0.0989], ["Pd", "9d", 0.5, 0, 0.5], ["Pd", "18f", 0.2924, 0, 0], ["Pd", "18h", 0.1664, 0.8336, 0.1783]], "relaxed_in": "r²SCAN", "starting_structure": "a calculated one from the Alexandria database"}, "ground_state": {"method": "r²SCAN", "program": "our DFT code", "energy_above_hull_meV_per_atom": 23, "magnetic_order": "none"}, "notes_on_the_results": {"notes": ["The gradient at Pd1, Pd2, Pd3 and Pd4 is what is left of large parts that cancel. In our repeats of gradients over 0.3 × 10²¹ V/m² that passed our other checks, our DFT code's and VASP's sizes differed by over a quarter at 3 of 36 sites of Pd and 12 of 55 of Pt."]}, "run_times": {"this_property": ["Our DFT code, r²SCAN single point with electric field gradients, 2 runs (19 atoms): 19 s (7×7×7 k-mesh) and 60 s (9×9×9 k-mesh) on 16 vCPUs (Intel Xeon)."]}}